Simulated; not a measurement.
{"material": "amorphous Ta₀.₆Hf₀.₄O₂.₃ on GaN", "family": "amorphous insulators on GaN and silicon carbide", "design": {"channel": "GaN", "host": "Ta", "guest": "Hf", "share": 0.4, "nitrogen": 0}, "what": "one cell of amorphous Ta₀.₆Hf₀.₄O₂.₃", "formula": "Hf12Ta18O69", "method": "Quenched from the melt with the learned potential PET-MAD, which also gave the vibrations, and relaxed with its cell in r²SCAN (our DFT code). The gap with vibrations is from one snapshot, so its difference from the gap at rest is noisy. A gap is at Γ. It passes over one filled level for every 20 anions, and up to as many empty ones that are spread over fewer than ten atoms. The optical permittivity is from r²SCAN in VASP.", "check_against_measurements": {"summary": "Barriers for holes were compared with 18 photoemission values from three groups, mostly of simple oxides on GaN. A change of insulator within one group's values was 0.63 eV off, against 1.03 eV for predicting no change, but among the metal oxides alone it was hardly better than predicting no change. Barriers for electrons failed the same check (1.6 eV off, no better than no change), and oxynitrides, the interface's own dipole and the other properties are unchecked.", "properties": {"barrier for holes": {"bar": "missed, with an error in a change of 0.63 eV, where 0.5 was allowed and predicting no change gives 1.03", "least_change_taken_as_resolved": "0.65 eV"}}, "failed": {"barrier for electrons": "an error in a change of 1.63 eV, against a bar of 0.50 and 1.60 for predicting no change"}}, "known_limit": "Against 12 measured cases on GaN and SiC, ten of this method's conduction edges were within about 0.8 eV, as often high as low. MgO's was about 3 eV too low, and that of an oxide of Al and Ti 1.5 eV too high. So a change in the barrier for electrons between insulators was no better than predicting none.", "caveats": ["By our own rule, a cell is partly crystallised if its cations' strongest Bragg peak is over half a perfect crystal's. Glassy ones have 0.15 to 0.4 of it, and some lie between.", "The hybrid's gaps of these glasses can miss those of real films by about 2 eV either way. Silica's is 9.9 eV against a measured 8.9 (Afanas'ev and Stesmans, 2000), and MgO's barriers on GaN are 2.3 eV for holes and 0.1 for electrons, against a measured 1.2 and 2.8 (Supardan and colleagues, 2019)."], "quench_ps": 14.1, "partly_crystallised": false, "density_g_cm3": 7.136, "optical_permittivity_zz": 3.797, "gap_ev": {"r2scan": 4.016, "hse06": 5.103, "dielectric_dependent_pbe0": 5.999, "dielectric_dependent_pbe0_with_vibrations": 5.753}, "cations": {"Hf": {"anions_around": 6.0, "median_bond_angstrom": 2.083}, "Ta": {"anions_around": 5.611, "median_bond_angstrom": 1.963}}, "largest_force_left_ev_angstrom": 0.044, "structure_from_learned_potential": {"lattice_angstrom": [[11.512, 0.0, 0.0], [0.0, 11.512, 0.0], [0.0, 0.0, 11.512]], "sites_fractional": [["Hf", 0.1032, 0.3608, 0.6484], ["Hf", 0.0081, 0.9977, 0.2142], ["Hf", 0.0825, 0.6537, 0.6411], ["Ta", 0.4573, 0.8714, 0.7294], ["Ta", 0.2407, 0.0905, 0.0961], ["O", 0.7602, 0.27, 0.5679], ["O", 0.2929, 0.1389, 0.4268], ["Ta", 0.606, 0.9133, 0.3848], ["O", 0.7469, 0.9906, 0.9163], ["O", 0.0568, 0.496, 0.5309], ["O", 0.8773, 0.9215, 0.1225], ["O", 0.4817, 0.4971, 0.1707], ["O", 0.5446, 0.056, 0.4424], ["Hf", 0.6833, 0.251, 0.2001], ["O", 0.8511, 0.128, 0.7714], ["O", 0.6193, 0.8765, 0.7526], ["O", 0.7186, 0.6241, 0.1793], ["O", 0.6527, 0.8077, 0.0268], ["O", 0.2917, 0.7873, 0.3567], ["O", 0.3778, 0.9133, 0.574], ["O", 0.9089, 0.0584, 0.5119], ["O", 0.3526, 0.3563, 0.369], ["Hf", 0.5077, 0.4365, 0.3309], ["O", 0.2306, 0.1013, 0.6746], ["Ta", 0.6121, 0.1915, 0.5228], ["O", 0.3979, 0.3243, 0.9], ["Ta", 0.2237, 0.258, 0.3246], ["Ta", 0.272, 0.4351, 0.8677], ["O", 0.9598, 0.8815, 0.3586], ["O", 0.5905, 0.542, 0.9592], ["O", 0.6578, 0.089, 0.6484], ["O", 0.1582, 0.4204, 0.2481], ["O", 0.3363, 0.9802, 0.1603], ["O", 0.1441, 0.5125, 0.7445], ["O", 0.2875, 0.4415, 0.0438], ["Ta", 0.8129, 0.5058, 0.2358], ["Ta", 0.8953, 0.9014, 0.511], ["O", 0.8532, 0.8987, 0.6807], ["O", 0.4617, 0.7266, 0.6449], ["O", 0.2977, 0.1185, 0.9463], ["Ta", 0.843, 0.2742, 0.7138], ["O", 0.3684, 0.8141, 0.8482], ["O", 0.6923, 0.1002, 0.1223], ["O", 0.2159, 0.7019, 0.5356], ["Ta", 0.2642, 0.0262, 0.5395], ["Ta", 0.3989, 0.3838, 0.5717], ["Ta", 0.1209, 0.7874, 0.3938], ["O", 0.0835, 0.2963, 0.4052], ["Ta", 0.7425, 0.9891, 0.754], ["O", 0.9421, 0.6242, 0.744], ["O", 0.7378, 0.8749, 0.471], ["Hf", 0.7018, 0.4164, 0.9583], ["O", 0.8875, 0.5738, 0.3645], ["O", 0.4322, 0.5364, 0.4723], ["O", 0.9714, 0.2629, 0.5934], ["O", 0.8486, 0.5167, 0.9482], ["O", 0.1514, 0.1236, 0.2521], ["Ta", 0.2205, 0.7373, 0.8953], ["Ta", 0.138, 0.5158, 0.1038], ["O", 0.786, 0.3736, 0.1176], ["O", 0.3023, 0.2421, 0.1602], ["O", 0.3773, 0.4531, 0.7126], ["O", 0.8992, 0.3693, 0.3316], ["O", 0.9613, 0.378, 0.7771], ["O", 0.6809, 0.4291, 0.3066], ["Hf", 0.4336, 0.3472, 0.0859], ["O", 0.1299, 0.8646, 0.2438], ["Ta", 0.728, 0.9458, 0.0761], ["O", 0.2069, 0.299, 0.783], ["O", 0.9806, 0.5187, 0.1692], ["O", 0.1414, 0.7697, 0.7592], ["O", 0.7251, 0.3455, 0.802], ["O", 0.2475, 0.336, 0.5581], ["O", 0.0908, 0.0388, 0.0636], ["O", 0.4569, 0.2334, 0.6341], ["O", 0.2153, 0.838, 0.0178], ["O", 0.4456, 0.7408, 0.1453], ["O", 0.3066, 0.5969, 0.8875], ["Ta", 0.0315, 0.4758, 0.3637], ["Hf", 0.8946, 0.2168, 0.4249], ["Hf", 0.3488, 0.1758, 0.7912], ["O", 0.6495, 0.9117, 0.2347], ["O", 0.5177, 0.2808, 0.2387], ["O", 0.9165, 0.125, 0.2832], ["O", 0.0968, 0.634, 0.3481], ["O", 0.9987, 0.766, 0.5343], ["O", 0.1068, 0.4298, 0.9517], ["O", 0.44, 0.0324, 0.767], ["Hf", 0.5797, 0.6623, 0.0824], ["Hf", 0.2939, 0.8071, 0.1744], ["O", 0.08, 0.6398, 0.9586], ["Hf", 0.3865, 0.7061, 0.4955], ["O", 0.5953, 0.299, 0.0348], ["Ta", 0.9841, 0.5301, 0.8677], ["O", 0.5527, 0.3448, 0.4863], ["O", 0.1397, 0.9399, 0.4918], ["O", 0.2182, 0.6438, 0.1454], ["O", 0.5175, 0.7845, 0.4028], ["O", 0.7111, 0.1933, 0.378]]}, "structure_after_r2scan": {"lattice_angstrom": [[11.672, 0.028, 0.055], [0.028, 11.239, -0.144], [0.055, -0.144, 11.538]], "sites_fractional": [["Hf", 0.1105, 0.3591, 0.6315], ["Hf", 0.0049, 0.9924, 0.2141], ["Hf", 0.0895, 0.6607, 0.6475], ["Ta", 0.4539, 0.8656, 0.7323], ["Ta", 0.2312, 0.07, 0.0854], ["O", 0.7526, 0.2708, 0.5739], ["O", 0.306, 0.1524, 0.4149], ["Ta", 0.6029, 0.9103, 0.3829], ["O", 0.7633, 0.9774, 0.9176], ["O", 0.0551, 0.5036, 0.5363], ["O", 0.8784, 0.904, 0.1286], ["O", 0.4946, 0.5002, 0.1727], ["O", 0.5331, 0.0499, 0.4559], ["Hf", 0.6786, 0.2501, 0.1959], ["O", 0.8558, 0.1196, 0.7636], ["O", 0.6118, 0.8781, 0.7657], ["O", 0.7187, 0.6219, 0.1884], ["O", 0.6545, 0.8005, 0.03], ["O", 0.2922, 0.7855, 0.3549], ["O", 0.3772, 0.9006, 0.5701], ["O", 0.8961, 0.0514, 0.517], ["O", 0.3455, 0.3755, 0.3151], ["Hf", 0.5071, 0.4347, 0.3332], ["O", 0.2344, 0.118, 0.6534], ["Ta", 0.605, 0.1869, 0.5346], ["O", 0.3904, 0.3162, 0.9094], ["Ta", 0.2274, 0.2592, 0.3105], ["Ta", 0.2725, 0.4397, 0.8736], ["O", 0.9627, 0.8738, 0.3622], ["O", 0.5989, 0.5429, 0.9561], ["O", 0.6572, 0.083, 0.654], ["O", 0.1409, 0.4129, 0.2369], ["O", 0.3376, 0.9845, 0.1722], ["O", 0.148, 0.5148, 0.7421], ["O", 0.2853, 0.4458, 0.0504], ["Ta", 0.8138, 0.5032, 0.241], ["Ta", 0.8863, 0.8917, 0.5099], ["O", 0.8418, 0.8806, 0.6771], ["O", 0.4641, 0.7182, 0.646], ["O", 0.2821, 0.1012, 0.9341], ["Ta", 0.85, 0.2699, 0.7102], ["O", 0.3613, 0.8186, 0.8504], ["O", 0.6996, 0.0977, 0.1153], ["O", 0.2177, 0.7026, 0.5349], ["Ta", 0.2829, 0.0333, 0.5261], ["Ta", 0.4182, 0.4038, 0.5973], ["Ta", 0.1223, 0.7905, 0.3959], ["O", 0.1136, 0.3177, 0.4224], ["Ta", 0.7429, 0.9809, 0.7579], ["O", 0.9455, 0.6299, 0.742], ["O", 0.7331, 0.8634, 0.4627], ["Hf", 0.7062, 0.4126, 0.9607], ["O", 0.8855, 0.5687, 0.3739], ["O", 0.4365, 0.5364, 0.479], ["O", 0.9689, 0.264, 0.5806], ["O", 0.852, 0.5132, 0.9427], ["O", 0.1465, 0.1223, 0.2479], ["Ta", 0.2101, 0.7502, 0.9078], ["Ta", 0.1295, 0.5192, 0.1039], ["O", 0.7881, 0.3703, 0.1175], ["O", 0.2964, 0.2274, 0.1412], ["O", 0.3923, 0.4681, 0.7422], ["O", 0.9096, 0.3582, 0.3358], ["O", 0.9712, 0.3756, 0.7676], ["O", 0.6832, 0.4194, 0.3084], ["Hf", 0.427, 0.3442, 0.0937], ["O", 0.1306, 0.8654, 0.2456], ["Ta", 0.7348, 0.9367, 0.077], ["O", 0.2113, 0.3059, 0.7767], ["O", 0.9729, 0.5247, 0.1678], ["O", 0.1439, 0.7816, 0.7673], ["O", 0.7349, 0.3384, 0.8058], ["O", 0.2741, 0.3651, 0.5614], ["O", 0.0741, 0.0411, 0.0626], ["O", 0.4692, 0.2439, 0.6497], ["O", 0.2189, 0.8687, 0.0242], ["O", 0.4407, 0.7394, 0.1305], ["O", 0.2939, 0.6069, 0.8996], ["Ta", 0.0327, 0.4735, 0.3688], ["Hf", 0.8723, 0.2099, 0.4278], ["Hf", 0.341, 0.1755, 0.7932], ["O", 0.6465, 0.9179, 0.2342], ["O", 0.5161, 0.2731, 0.2397], ["O", 0.9086, 0.1156, 0.2892], ["O", 0.0971, 0.6321, 0.3469], ["O", 0.0096, 0.7762, 0.5401], ["O", 0.1079, 0.436, 0.9512], ["O", 0.4306, 0.033, 0.7489], ["Hf", 0.5799, 0.654, 0.0886], ["Hf", 0.2981, 0.811, 0.1794], ["O", 0.0701, 0.6524, 0.955], ["Hf", 0.386, 0.7135, 0.4962], ["O", 0.5921, 0.3011, 0.0385], ["Ta", 0.9848, 0.5321, 0.8617], ["O", 0.5438, 0.3397, 0.4835], ["O", 0.1568, 0.9527, 0.4798], ["O", 0.2068, 0.6563, 0.134], ["O", 0.5152, 0.7777, 0.3917], ["O", 0.7012, 0.1819, 0.3839]]}, "run_times": ["r²SCAN and HSE06 on the channel's crystal in our DFT code (4 atoms): 11 s on 16 vCPUs (Intel Xeon).", "melt, quench and vibrations of the glass with PET-MAD, 6 runs (99 atoms): 2,014 to 2,420 s each on 4 vCPUs (AMD EPYC).", "r²SCAN relaxation of the glass in our DFT code, 6 runs (99 atoms): 110 to 450 s each on 16 vCPUs (AMD EPYC, Intel Xeon).", "levels of the glass in our DFT code, once with HSE06 and twice with dielectric-dependent PBE0, 6 runs (99 atoms): 310 to 580 s each on 16 vCPUs (AMD EPYC, Intel Xeon).", "melt and quench of the insulator on the channel with PET-MAD, 10 runs (276 atoms): 1,112 to 1,823 s each on 16 vCPUs (AMD EPYC, Intel Xeon).", "r²SCAN relaxation of the stack in our DFT code, 10 runs (366 atoms): 374 to 1,353 s each on 16 vCPUs (AMD EPYC, Intel Xeon)."]}